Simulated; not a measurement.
{"formula": "AgCuZrS3", "space_group": "Cmcm", "property": "elastic stiffness", "method": {"name": "r²SCAN, from the stresses under strains of about 1% with the atoms relaxed, at 0 K", "program": "dft", "known_error": "In our tests of r²SCAN on semiconductors and insulators without moments, the bulk modulus was typically 6% from the measured one (167 crystals), and the shear modulus 4%, mostly too high (57)."}, "notes": ["The constants are the independent ones, in Voigt's notation, with x along a and y in the plane of a and b.", "The remaining notes are on the crystal's structure and ground state.", "r²SCAN puts Cu's and Ag's filled d levels too high, so such a compound's gap is typically 0.6 to 1.1 eV too narrow, and can close."], "structure": {"cell": {"a": 3.667, "b": 12.4, "c": 9.84}, "sites": [["Ag", "4c", 0, 0.2382, 0.25], ["Cu", "4c", 0, 0.5346, 0.25], ["Zr", "4a", 0, 0, 0], ["S", "4c", 0, 0.9161, 0.25], ["S", "8f", 0, 0.3631, 0.5591]], "relaxed_in": "r²SCAN", "starting_structure": "a calculated one from the Open Quantum Materials Database"}, "values": {"bulk_modulus_GPa": null, "shear_modulus_GPa": null, "young_modulus_GPa": null, "poisson_ratio": null, "elastically_stable": false, "elastic_constants_GPa": {"C11": 150, "C12": 38.9, "C13": 39.4, "C22": 81.2, "C23": 37.1, "C33": 147, "C44": 9.6, "C55": 26.7, "C66": -9.9}, "density_g_per_cm3": 5.33}, "ground_state": {"method": "r²SCAN", "program": "dft", "energy_above_hull_meV_per_atom": 31, "magnetic_order": "none"}, "notes_on_the_results": {"notes": ["The crystal is mechanically unstable, and has no moduli: the strain ε₆ lowers its energy."]}, "run_times": {"this_property": ["r²SCAN relaxation in a fixed cell for the elastic constants, 7 runs (12 atoms, 288 k-points): from 12 s (1 step) to 40 s (7 steps) on 16 vCPUs (AMD EPYC), summing to 3.1 min.", "r²SCAN single point for the elastic constants (12 atoms, 288 k-points): 14 s on 4 vCPUs (AMD EPYC).", "Together these used 51 vCPU-minutes."]}}